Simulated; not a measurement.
{"formula": "Ca3Ni2P3", "space_group": "Cmcm", "property": "optical response and colour of a metal", "method": {"name": "r²SCAN", "program": "dft", "known_error": "In our tests on 21 metals, its reflectance near 633 nm missed the measured one by 4 percentage points in the median, but by 19 to 28 in copper, TiN and AuAl₂, and in an earlier test by 38 in VN."}, "notes": ["The spectrum is that of independent particles, without local fields or spin–orbit coupling. The free electrons' damping isn't calculated, but taken as 0.1 eV. The transitions between bands are smeared by 0.1 eV, and their lifetimes, which would smooth peaks and dips, are left out.", "A reflectance is a flat surface's at normal incidence, and the colour is that of its mirror reflection in daylight. They and ε are means over polarisations. The film is free-standing and has that mean ε, and the sunlight is AM1.5G. The sphere is far smaller than the wavelength, and a value for a range is a mean over photon energy. The dip is the lowest clear local minimum from 390 to 750 nm, and its place is only rough.", "The lowest plasmon is taken as the first energy at which ε₁ rises through zero with an ε₂ under 2, or under 5 if that zero is sharp. The strongest peak of energy loss can lie far higher. Over 8 eV ε₁ often grazes zero, so the plasmon can be many eV wide, and another zero could have counted. Its energy hasn't been tested against measurement."], "values": {"unscreened_plasma_energy_of_free_electrons_eV": 2.26, "least_unscreened_plasma_energy_over_polarisations_eV": 1.01, "polarisation_of_plasmon_and_onset": "along a", "lowest_plasmon_eV": 15.72, "interband_onset_eV": null, "reflectance_percent": {"450 nm": 41, "550 nm": 38, "633 nm": 41, "650 nm": 41}, "permittivity_at_633_nm": {"ε1": 7.2, "ε2": 12}, "dip_in_reflectance": {"wavelength_nm": 520, "reflectance_percent": 37}, "interband_ε2": {"0.5 eV": 7.6, "0.75 eV": 13, "1 eV": 13, "1.25 eV": 13, "1.5 eV": 9.5, "2 eV": 12, "3 eV": 8.4, "5 eV": 6.5}, "colour_CIELAB": {"L*": 68, "a*": 3, "b*": -2, "C*": 3}, "sunlight_absorbed_by_an_opaque_piece_percent": 59, "daylight_through_a_10_nm_film_percent": 37, "width_of_hyperbolic_range_eV": 0.33, "absorption_of_a_small_sphere_in_water_um2_per_um3": {"400 to 700 nm": 17, "700 to 1350 nm": 6.2}, "mean_interband_ε2_from_800_to_2500_nm": 12}, "structure": {"cell": {"a": 3.92, "b": 10.415, "c": 14.494}, "sites": [["Ca", "4c", 0, 0.0505, 0.25], ["Ca", "8f", 0, 0.3491, 0.0943], ["Ni", "8f", 0, 0.3665, 0.6187], ["P", "4c", 0, 0.7564, 0.25], ["P", "8f", 0, 0.0751, 0.0573]], "relaxed_in": "r²SCAN", "starting_structure": "a calculated one from the Alexandria database"}, "ground_state": {"method": "r²SCAN", "program": "dft", "energy_above_hull_meV_per_atom": 63, "magnetic_order": "none"}, "notes_on_the_results": {"notes": ["The free electrons' plasma energy is 2.26 eV (3.5 along a, 1.3 along b and 1.0 along c). The plasmon is given for light polarised along a, where the crystal conducts best. That polarisation's ε₁ first rises through zero at 0.88 eV, but with an ε₂ of 9.9 that is too damped to count as a plasmon. The lowest zero that is sharp, or has little loss, is the plasmon at 15.72 eV.", "Up to 8 eV, the mean ε₂ of the transitions between bands has local peaks of 14 at 1.1 eV, 12 at 2.0 eV and 13 at 2.6 eV. For light polarised along a, the ε₂ of the transitions between bands is already over 1 at 0.3 eV, the lowest energy that is looked at, so no onset is given. A clear window, in which it stays under 1 just above the plasmon, is looked for only where the plasmon lies under 5 eV.", "The absorption of a small sphere of it in water has no strong, clear peak between 0.5 and 5 eV, but rises to 49 μm² per μm³ by 5 eV. The sphere's plasmon needs ε₁ near −3.5 and a small ε₂.", "From 0.3 eV, the lowest energy that is looked at, to 0.63 eV the crystal is hyperbolic: ε₁ is negative for one polarisation and positive for another, and in both larger in size than ε₂. The loss matters least at 0.30 eV, where ε is −103 + 58i along a, −0.69 + 6.5i along b and 20 + 7.5i along c. Its upper end is set by the negative ε₁, and just beyond it ε is −15 + 15i along a."]}, "run_times": {"this_property": ["r²SCAN single point with independent-particle optics (16 atoms, 216 k-points, 108-point k-mesh for the optics, 218 bands, k·p interpolation between the k-points): 1.8 min on 16 vCPUs (AMD EPYC)."]}}